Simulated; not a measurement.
{"formula": "MgMn2Au4Al", "space_group": "P4/mmm", "property": "relaxed structure and formation energy", "method": {"name": "r²SCAN", "program": "our DFT code", "known_error": "On magnetic metals in our tests, it missed measured formation enthalpies by 0.08 eV per atom and volumes by 2% on average. Its competing phases and elements may have used any of our builds. Put on one zero, their energies agreed within 0.13 meV per atom in nine of ten, but about one magnetic run in fifty ended in another state."}, "notes": ["A learned potential took the relaxation's first steps, and DFT finished it. No distortion of lower symmetry was looked for, except any that an order of spins or orbitals brings, so the crystal may be unstable against one.", "The values with spin–orbit coupling rest on a further run, with no atom moved and the spins started along c. All the others leave it out. In our tests on six compounds, our DFT code and VASP differed by 0.01 eV per atom on average in the coupling's effect on the formation energy.", "The hull is built from a list of measured and predicted phases of these elements, in the same method. Most of those were relaxed by a learned potential and then loosely by DFT, which in a few left the potential's cell as it was.", "In our tests the cohesive energies of 22 transition metals missed by 0.4 eV per atom on average, and a compound carries its elements' errors in proportion.", "The states at the Fermi level are averaged over about 0.1 eV.", "A label such as Mn1 counts that element's sites, in the structure's order.", "Our list of phases has no other structure of this formula, so none was compared.", "A non-collinear magnetic order, of which none was calculated, may be lower.", "r²SCAN can give a metal moments that are too large, or that the real one lacks, and can choose the wrong order."], "caution": "Some of these results are doubtful; see the notes after them.", "values": {"formation_energy_eV_per_atom": -0.416, "energy_above_hull_meV_per_atom": 23, "cohesive_energy_eV_per_atom": 3.6, "band_gap_eV": 0.0, "states_at_fermi_level_per_eV_per_atom": 0.31, "unenhanced_sommerfeld_coefficient_mJ_per_K2_per_mol_of_atoms": 0.73, "density_g_per_cm3": 11.91, "volume_Å3_per_atom": 16.54, "magnetic_order": "antiferromagnetic", "kind_of_order_is_decided_in_this_method": false, "net_moment_μB_per_formula_unit": 0.0, "formation_energy_with_spin_orbit_eV_per_atom": -0.432, "band_gap_with_spin_orbit_eV": 0.0, "states_at_fermi_level_with_spin_orbit_per_eV_per_atom": 0.29, "dimensions_of_bonding": 3, "is_polar": false, "nearest_neighbours_Å": {"Au–Al": 2.75, "Mn–Au": 2.75, "Mg–Au": 2.81}, "neighbours": {"Mg": "8 Au at 2.81 Å and 6 Mn (4 at 3.20 and 2 at 3.23 Å)", "Mn1": "8 Au at 2.75 Å, 4 Al at 3.20 Å and 2 Mg at 3.23 Å", "Mn2": "8 Au at 2.81 Å, 4 Mg at 3.20 Å and 2 Al at 3.23 Å", "Au": "4 Mn (2 at 2.75 and 2 at 2.81 Å), 2 Al at 2.75 Å, 2 Mg at 2.81 Å and 5 Au (1 at 3.13 and 4 at 3.20 Å)", "Al": "8 Au at 2.75 Å and 6 Mn (4 at 3.20 and 2 at 3.23 Å)"}, "lowest_mixture_of_other_formulas": [{"formula": "MnAu", "space_group": "P4/mmm", "share_of_atoms": 0.5, "formation_energy_eV_per_atom": -0.345, "structure_is_from": "the Materials Project"}, {"formula": "MgAu2Al", "space_group": "P6_3/mmc", "share_of_atoms": 0.5, "formation_energy_eV_per_atom": -0.532, "structure_is_by_analogy": true}], "energy_above_that_mixture_meV_per_atom": 23}, "structure": {"cell": {"a": 4.527, "c": 6.455}, "sites": [["Mg", "1a", 0, 0, 0], ["Mn", "1b", 0, 0, 0.5], ["Mn", "1c", 0.5, 0.5, 0], ["Au", "4i", 0, 0.5, 0.2579], ["Al", "1d", 0.5, 0.5, 0.5]], "relaxed_in": "r²SCAN", "before_relaxation": {"source": "a calculated one from the Open Quantum Materials Database", "space_group": "P4/mmm", "cell": {"a": 4.547, "c": 6.46}, "sites": [["Mg", "1a", 0, 0, 0], ["Mn", "1b", 0, 0, 0.5], ["Mn", "1c", 0.5, 0.5, 0], ["Au", "4i", 0, 0.5, 0.2553], ["Al", "1d", 0.5, 0.5, 0.5]]}}, "notes_on_the_results": {"notes": ["The formation energy is relative to hcp Mg, antiferromagnetic δ-Mn (lower in r²SCAN than its usual form), fcc Au and fcc Al.", "The magnetic order is undecided, since the lowest states are too close to rank with confidence.", "In its magnetic order, a distortion shifts atoms by up to 0.01 Å, which is averaged out in the structure that is given."]}, "run_times": {"relaxation_and_ground_state": ["The learned potential PET-OMat, first guess at the structure, which DFT may not use (8 atoms): 10 s on 4 vCPUs (AMD EPYC).", "Our DFT code, r²SCAN single point, 9 runs (8 atoms, spin-polarised): from 9 s (64 k-points) to 30 s (864 k-points, light settings) on 4 vCPUs, summing to 2.6 min.", "Our DFT code, r²SCAN single point, 11 runs (spin-polarised): from 8 s (16 atoms, 196 k-points, light settings) to 80 s (32 atoms, 216 k-points, light settings) on 16 vCPUs (AMD EPYC), summing to 4.7 min.", "Our DFT code, r²SCAN relaxation, 5 runs (spin-polarised): from 13 s (8 atoms, 294 k-points, 7 steps) to 32 s (16 atoms, 128 k-points, 10 steps) on 16 vCPUs (AMD EPYC), summing to 1.8 min.", "Our DFT code, r²SCAN single point with band energies (16 atoms, 384 k-points, bands at 103 k-points, spin-polarised): 45 s on 16 vCPUs (AMD EPYC).", "Our DFT code, r²SCAN single point with density of states (16 atoms, 147 k-points, 1,176-point k-mesh for the density of states, spin-polarised): 39 s on 16 vCPUs (AMD EPYC).", "Our DFT code, r²SCAN+SOC single point with density of states (16 atoms, 147 k-points, 1,176-point k-mesh for the density of states): 74 s on 16 vCPUs (AMD EPYC).", "Together these used 2.6 vCPU-hours."]}}